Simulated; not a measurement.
{"formula": "MoSe2", "space_group": "R3m", "property": "point defect", "of": {"defect": "Se vacancy", "site": ["Se", "3a", 0, 0, 0.4178]}, "method": {"name": "DD-RSH-CAM supercell at one k-point, with the atoms held where r²SCAN+rVV10 left them after a search in PBEsol, and corrected for its size", "program": "VASP 6.6.1, with our DFT code for the band gap and the permittivities, and pydefect 0.10.1 for the correction", "known_error": "Seven anion vacancies' levels were 0.2 eV from measured ones on average."}, "notes": ["Charges from +2 to −2 were calculated, in a supercell of 48 atoms whose images lie 10.1 Å apart. There, at one mean-value k-point, away from Γ, VASP relaxed eleven defect structures with PBEsol, and then, with r²SCAN+rVV10, the best at each charge that the defect held. A relaxation stops, often at its first step in the second functional, once it is predicted to gain under 4 meV more in the first or 8 meV in the second, and that gain is counted. One that runs out of steps may have up to 50 meV left. The size correction (after Kumagai and Oba) uses a static permittivity of 6.9 to 16.4 by axis. Of two sites it is on the one that is lowest at a charge of +2, by 0.03 eV in PBEsol. Its other charges were started only there, and on another site its levels may differ.", "VASP then ran DD-RSH-CAM on four of the defect's structures and on the perfect cell, with the atoms held. Those are the states that were stable in r²SCAN or might become so, and the hybrid hasn't tested any other charge. The valence-band top is the perfect cell's highest level, moved by r²SCAN's step from its k-point to the true top, and the gap of 1.4 eV is DD-RSH-CAM's by our DFT code. DD-RSH-CAM's share of exact exchange falls from 100% at short range to 8% at long range, which is the inverse of the crystal's electronic permittivity, and is half way between at 0.4 Å. Where a band edge is made of d levels whose shell isn't full, DD-RSH-CAM's gap can be far too wide: by 1 to 3 eV in the monoxides from MnO to NiO (Liu et al., 2020, J. Phys.: Condens. Matter 32, 015502). In our tests it is 0.7 eV too wide in TiO₂, whose shell is empty, and in LiCoO₂, whose cobalt has no moment, it is 6.5 eV where HSE06 gives 4.2.", "Each charge's spin was chosen in PBEsol, at a k-point that splits degenerate levels, so a higher one may be the true one."], "caution": "Some of these results are doubtful; see the notes after them.", "values": {"host_band_gap_eV": 1.38, "stable_charges": [0, -1, -2], "transition_levels": [{"charges": "0/-1", "above_valence_band_eV": 0.73, "below_conduction_band_eV": 0.65}, {"charges": "-1/-2", "above_valence_band_eV": 1.17, "below_conduction_band_eV": 0.2}]}, "structure": {"cell": {"a": 3.308, "c": 19.602}, "sites": [["Mo", "3a", 0, 0, 0], ["Se", "3a", 0, 0, 0.2489], ["Se", "3a", 0, 0, 0.4178]], "relaxed_in": "r²SCAN+rVV10", "starting_structure": "a calculated one from the Open Quantum Materials Database"}, "ground_state": {"method": "r²SCAN+rVV10", "program": "our DFT code", "energy_above_hull_meV_per_atom": 0, "magnetic_order": "none"}, "notes_on_the_results": {"notes": ["As the Fermi level rises through the gap, the defect's charge goes from 0 to −1, then −2. (0/−1) lies 0.73 eV above the valence-band top and 0.65 eV below the conduction-band bottom. (−1/−2) lies 1.17 eV above the valence-band top and 0.20 eV below the conduction-band bottom. No positive state was found to be stable in the gap (though the crossing (+1/0) lies only 0.18 eV inside the valence band).", "Counting from the valence-band top, the study from r²SCAN+rVV10's energies, in HSE06's gap of 1.4 eV, has (0/−1) at 0.86 eV; (−1/−2) at 1.29 eV. That puts (0/−1) 0.55 eV and (−1/−2) 0.12 eV below HSE06's conduction-band bottom.", "At a charge of 0, its 3 nearest Mo (at first 2.53 Å away) move by under 0.05 Å on average. At a charge of −1, with one unpaired electron and 74% of the atoms' spin on three Mo, its 3 nearest Mo (at first 2.53 Å away) move by under 0.05 Å on average. At a charge of −2, with two unpaired electrons and 67% of the atoms' spin on three Mo, its 3 nearest Mo (at first 2.53 Å away) move about 0.05 Å outwards.", "That near the conduction-band bottom, and at so high a charge, (−1/−2) may not lie in the gap at all, given the error of the correction for the cell's size.", "The remaining notes are on the crystal's structure and ground state.", "At its size, the gap in r²SCAN+rVV10 is typically 20 to 40% too narrow, by our tests, and can be under half the real one."]}, "run_times": {"this_property": ["Our DFT code, r²SCAN DFPT permittivity and Born charges with their ground state (3 atoms, 256 k-points, 256-point k-mesh for the density and further k-points of its own for the field's response): 12 s on 4 vCPUs (AMD EPYC).", "Our DFT code, RPA@r²SCAN dielectric matrix at one q-point with its ground state (3 atoms, 16 k-points, 556 empty bands, 150 eV screening cutoff): 4 s on 4 vCPUs (AMD EPYC).", "Our DFT code, DD-RSH-CAM single point (3 atoms, 256 k-points): 17 s on 16 vCPUs (AMD EPYC).", "Our DFT code, DD-RSH-CAM's screened stand-in single point with band energies (3 atoms, 256 k-points, bands at 4 k-points): 64 s on 16 vCPUs (Intel Xeon).", "Our DFT code, r²SCAN single point, 2 runs (3 atoms): 2 s (196 k-points) and 3 s (722 k-points) on 4 vCPUs (AMD EPYC).", "Our DFT code, r²SCAN single point with band energies, 4 runs (3 atoms): from 3 s (196 k-points, bands at 19 k-points) to 4 s (432 k-points, bands at 4 k-points) on 4 vCPUs (AMD EPYC), summing to 14 s.", "Our DFT code, HSE06 single point with band energies (3 atoms, 256 k-points, bands at 4 k-points): 20 s on 16 vCPUs (AMD EPYC).", "Our DFT code, r²SCAN DFPT Γ-point phonons, permittivity and Born charges with their ground state (3 atoms, 256 k-points, 256-point k-mesh for the density and further k-points of its own for the field's response): 13 s on 4 vCPUs (AMD EPYC).", "pydefect, finite-size charge corrections, 15 runs: 2 to 3 s each on 4 vCPUs, summing to 32 s.", "Its runs, timed or not, include those on the perfect crystal, and the semilocal search for the defect's structures."]}}